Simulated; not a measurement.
{"formula": "Mg2Ag6Al", "space_group": "P4_2/mnm", "property": "plasma frequency and Fermi velocity", "method": {"name": "r²SCAN", "program": "The DFT code and BoltzTraP2 26.3.1", "known_error": "In our tests on 28 metals, its plasma frequencies missed the measured ones by 13% in the median and were mostly too high, most of all in the magnets Fe and FeSn, at 1.7 and 2.6 times the measured."}, "notes": ["BoltzTraP2 interpolated the bands from 3024 irreducible k-points. The sums over the Fermi surface are at 300 K, without spin–orbit coupling. The plasma frequency is Drude's, unscreened. All electrons are taken to have one mean free path λ, which isn't calculated. Correlations that make electrons heavier are left out."], "values": {"plasma_frequency_eV": 6.14, "rms_fermi_velocity_1e5_m_per_s": 10.2, "resistivity_times_mean_free_path_1e-16_ohm_m2": 14.0, "lowest_plasma_frequency_eV": 5.74, "highest_plasma_frequency_eV": 6.87, "resistivity_times_mean_free_path_along_best_axis_1e-16_ohm_m2": 11.2, "resistivity_times_mean_free_path_along_worst_axis_1e-16_ohm_m2": 15.9}, "structure": {"cell": {"a": 8.412, "c": 4.353}, "sites": [["Mg", "4f", 0.3024, 0.3024, 0], ["Ag", "4g", 0.3678, 0.6322, 0], ["Ag", "8i", 0.0275, 0.6688, 0], ["Al", "2a", 0, 0, 0]], "relaxed_in": "r²SCAN", "starting_structure": "a calculated one from the Alexandria database"}, "ground_state": {"method": "r²SCAN", "program": "dft", "energy_above_hull_meV_per_atom": 2, "magnetic_order": "none"}, "notes_on_the_results": {"notes": ["The plasma frequency is 5.74 eV in the ab plane and 6.87 along c, with a root mean square of 6.14. On their own k-mesh, these sums have 0.24 states per eV and atom at the Fermi level.", "The resistivity times λ is 15.9 × 10⁻¹⁶ Ω m² in the ab plane and 11.2 along c, with a harmonic mean of 14.0."]}, "run_times": {"this_property": ["r²SCAN single point with band energies, 17 runs (18 atoms, 160 k-points): from 11 s (bands at 36 k-points) to 50 s (bands at 504 k-points) on 16 vCPUs, summing to 9.7 min.", "BoltzTraP2, band interpolation and Boltzmann transport, 6 runs (18 atoms): from 13 s (9 bands, 84 irreducible k-points) to 72 s (9 bands, 3,024 irreducible k-points) on 4 vCPUs (Intel Xeon), summing to 2.5 min.", "Together these used 2.8 vCPU-hours."]}}